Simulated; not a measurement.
{"formula": "PaCl4", "space_group": "I4_1/a", "property": "relaxed structure and formation energy", "method": {"name": "r²SCAN+rVV10", "program": "dft", "known_error": "On compounds of Pa to Cm in our tests, with or without rVV10, it missed over 50 measured formation enthalpies by 0.07 to 0.08 eV per atom and 147 volumes by 2.2% on average. Its competing phases and elements may have used any of our builds. Put on one zero, their energies agreed within 0.13 meV per atom in nine of ten, but about one magnetic run in fifty ended in another state."}, "notes": ["A learned potential took the relaxation's first steps, and DFT finished it. No distortion of lower symmetry was looked for, except any that an order of spins or orbitals brings, so the crystal may be unstable against one.", "The values with spin–orbit coupling rest on a further run, with no atom moved and the spins started along c. All the others leave it out. With Pa to Cm we haven't tested the coupling's effect on the formation energy against measurement, and it can differ much between functionals and between programs.", "The hull is built from a list of measured and predicted phases of these elements, in the same method. Most of those were relaxed by a learned potential and then loosely by DFT, which in a few left the potential's cell as it was.", "In our tests the cohesive energies of Th to Cm missed by up to 1 eV per atom.", "The formation energy is relative to tetragonal Pa and Cl₂ molecules.", "Few compounds of Pa have been made, so a missing competing phase is likelier than usual.", "A partly filled 5f shell has several states in r²SCAN, and a calculation can end in one that is up to 0.1 eV per atom above the lowest, with another gap and another ranking of the magnetic orders.", "The moments on protactinium are the spins alone, without the orbital moment, which opposes the spin and is usually as large or larger. The real moments on protactinium, and their order, may be quite different, or they may vanish.", "Protactinium has no stable isotope, so this crystal is radioactive.", "With spin–orbit coupling a gap in r²SCAN+rVV10 is usually too narrow, so it needn't be nearer the real one than the gap without.", "r²SCAN+rVV10 can choose the wrong magnetic order, or give one to a crystal that really has none."], "structure": {"origin_choice": 2, "cell": {"a": 6.322, "c": 12.791}, "sites": [["Pa", "4a", 0, 0.25, 0.125], ["Cl", "16f", 0.1632, 0.0282, 0.2995]], "relaxed_in": "r²SCAN+rVV10", "before_relaxation": {"source": "a guess, made by putting other elements into another crystal's structure, and relaxing or resizing it with learned potentials", "space_group": "I4_1/a", "origin_choice": 2, "cell": {"a": 6.459, "c": 12.867}, "sites": [["Pa", "4a", 0, 0.25, 0.125], ["Cl", "16f", 0.1692, 0.0362, 0.3012]]}}, "values": {"formation_energy_eV_per_atom": -2.298, "energy_above_hull_meV_per_atom": 0, "cohesive_energy_eV_per_atom": 4.72, "band_gap_eV": 0.72, "gap_is_direct": true, "least_direct_gap_eV": 0.72, "density_g_per_cm3": 4.84, "volume_Å3_per_atom": 25.56, "magnetic_order": "ferromagnetic", "kind_of_order_is_decided_in_this_method": true, "net_moment_μB_per_formula_unit": 1.0, "formation_energy_with_spin_orbit_eV_per_atom": -2.294, "band_gap_with_spin_orbit_eV": 0.58, "dimensions_of_bonding": 3, "is_polar": false, "nearest_neighbours_Å": {"Pa–Cl": 2.73}, "neighbours": {"Pa": "8 Cl (4 at 2.73 and 4 at 2.83 Å) [PaCl₈ triangular dodecahedron]", "Cl": "2 Pa at 2.73 and 2.83 Å (108° apart)"}, "lowest_mixture_of_other_formulas": [{"formula": "PaCl5", "space_group": "C2/c", "share_of_atoms": 0.6, "formation_energy_eV_per_atom": -2.158, "structure_is_from": "the Materials Project"}, {"formula": "PaCl3", "space_group": "P6_3/m", "share_of_atoms": 0.4, "formation_energy_eV_per_atom": -2.192, "structure_is_by_analogy": true}], "energy_above_that_mixture_meV_per_atom": -126}, "measured": ["Measured on PaCl4 (ThCl4 type, body-centred tetragonal, I41/amd): density 4.72 g/cm³ (X-ray density, X-ray diffraction).", "Measured on PaCl4 (I41/amd): density 4.72 g/cm³ (298 K).", "Measured on PaCl4 (tetragonal, I41/amd): density 4.72 g/cm³.", "Measured on PaCl4 (I41/amd): formation enthalpy -1043.1 kJ/mol (298 K).", "Measured on PaCl4 (I41/amd): volume 26.25 Å³/atom (diffraction)."], "notes_on_the_results": {"notes": ["Through its 8 Cl, Pa shares edges with 4 Pa.", "Another structure of this formula, a measured one (COD 4031206) in space group I4_1/amd, lies 3 meV per atom above the crystal, which counts as a tie, and its volume is about 3% larger.", "The relaxed crystal is itself among the listed phases, one built by analogy with a form of ThCl₄.", "The band gap is direct, at a point near k = (0.22, 0.5, 0). Both edges of the gap belong to the majority spin. r²SCAN puts the filled 5f levels of protactinium too high and the empty ones too low, so the real gap may be much wider than r²SCAN's, as it was by 1.5 to 2 eV in our tests of three dioxides. Here k is in the reciprocal axes of the conventional cell.", "Spin–orbit coupling changes the gap by at most a third, and on average narrows the direct gaps by under a third of the least one, so the bands are taken not to be inverted by it."]}, "run_times": {"relaxation_and_ground_state": ["The learned potential PET-MAD, first guess at the structure, which DFT may not use (10 atoms): 12 s on 4 vCPUs (AMD EPYC).", "r²SCAN+rVV10 single point, 4 runs (10 atoms): from 9 s (4×4×4 k-mesh, light settings) to 18 s (4×4×4 k-mesh, spin-polarised, light settings) on 4 vCPUs (Intel Xeon), summing to 56 s.", "r²SCAN+rVV10 single point, 8 runs (spin-polarised): from 9 s (20 atoms, 32 k-points, light settings) to 41 s (20 atoms, 108 k-points) on 16 vCPUs, summing to 2.1 min.", "r²SCAN+rVV10 relaxation (10 atoms, 75 k-points, spin-polarised, 4 steps): 10 s on 16 vCPUs (Intel Xeon).", "r²SCAN+rVV10 single point with band energies, 3 runs (10 atoms, spin-polarised): from 9 s (4×4×4 k-mesh, bands at 17 k-points) to 22 s (6×6×6 k-mesh, bands at 82 k-points) on 16 vCPUs (Intel Xeon), summing to 43 s.", "r²SCAN+rVV10+SOC single point with band energies, 2 runs (10 atoms, 4×4×4 k-mesh): 17 s (bands at 17 k-points) and 17 s (with a search for the band edges over many further k-points) on 16 vCPUs (Intel Xeon).", "Together these used 62 vCPU-minutes."]}}